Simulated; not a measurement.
{"formula": "LaCuF6", "space_group": "R-3", "property": "dielectric response", "method": {"name": "r²SCAN finite displacements for the vibrations and the Born charges, by forces and Berry phases, and HSE06 perturbation theory for the electronic permittivity, at 0 K, in its magnetic order", "program": "dft", "known_error": "In our tests of this method on magnetic insulators in which HSE06 gave a value, most of them with a U, the electronic permittivity was typically 5% from the measured one (12 crystals, whose mean errors reached 10%), and the static one typically 7% (15, many measured at room temperature, whose mean errors reached 21%)."}, "notes": ["Perturbation theory here doesn't take r²SCAN with spin, so the electronic permittivity is HSE06's, on the same structure.", "The indices and the reflectance, at normal incidence, hold well below the gap and above the vibrations, and the polarisability is by Clausius and Mossotti's relation. A single permittivity is a mean over directions, and the single index and the reflectance follow from the mean electronic permittivity. The principal indices are listed lowest first, and the birefringence is their spread.", "Tensors have x along a and y in the plane of a and b, and a Born tensor is that of the atom at its site's listed position, with a row for each direction of the field.", "The listed frequencies are harmonic, at Γ and transverse, with each degenerate set given once. Stability away from Γ wasn't calculated.", "The remaining notes are on the crystal's structure and ground state.", "r²SCAN can choose the wrong magnetic order, or give one to a crystal that really has none."], "caution": "The crystal's structure or ground state is in some doubt; see the notes after the results.", "structure": {"cell": {"a": 5.213, "c": 14.712}, "sites": [["La", "3a", 0, 0, 0], ["Cu", "3b", 0, 0, 0.5], ["F", "18f", -0.021, 0.2811, 0.5752]], "relaxed_in": "r²SCAN", "starting_structure": "a calculated one from the Alexandria database"}, "values": {"static_permittivity": 9.25, "electronic_permittivity": 2.68, "ionic_permittivity": 6.57, "refractive_index": 1.64, "principal_refractive_indices": [1.622, 1.622, 1.666], "birefringence": 0.044, "reflectance_below_the_gap": 0.058, "electronic_polarisability_Å3_per_formula_unit": 9.89, "static_permittivity_tensor": [[8.71, 0, 0], [0, 8.71, 0], [0, 0, 10.3]], "electronic_permittivity_tensor": [[2.63, 0, 0], [0, 2.63, 0], [0, 0, 2.78]], "born_charges_e": [{"site": "La", "mean": 4.4, "tensor": [[4.27, -0.6, 0], [0.6, 4.27, 0], [0, 0, 4.65]]}, {"site": "Cu", "mean": 2.62, "tensor": [[2.51, 0.32, 0], [-0.32, 2.51, 0], [0, 0, 2.82]]}, {"site": "F", "mean": -1.17, "tensor": [[-0.68, 0.08, 0.12], [-0.02, -1.58, -0.85], [0, -0.86, -1.25]]}], "infrared_active_frequencies_cm-1": [101, 115, 187, 251, 286, 312, 467, 477], "permittivity_that_each_adds": [1.52, 2.6, 0.33, 0.46, 0.17, 0.49, 0.64, 0.37], "other_optical_frequencies_cm-1": [121, 206, 273, 281, 418, 545], "highest_polar_longitudinal_frequency_cm-1": 587}, "ground_state": {"method": "r²SCAN", "program": "dft", "energy_above_hull_meV_per_atom": 79, "magnetic_order": "antiferromagnetic"}, "notes_on_the_results": {"notes": ["Of the 6.57 that the ions add to the mean permittivity, 2.60 comes from the vibration at 115 cm⁻¹ (kinetic energy 51% F and 40% La), 1.52 from that at 101 cm⁻¹ (57% F and 38% La) and 0.64 from that at 467 cm⁻¹ (66% F and 34% Cu). The polar vibrations' mean frequency, weighted by what each adds and taken over inverse squares, is 133 cm⁻¹.", "The lowest optical vibration's kinetic energy is 57% F and 38% La, and the highest one's 100% F.", "The structure's symmetry forbids piezoelectricity.", "For comparison, the crystal was relaxed again and calculated wholly in PBEsol, with a U of 7 eV on Cu. Its volume there is 4.9% larger. Its gap on the k-mesh is then 1.93 eV. That gives a mean electronic permittivity of 3.27 and a static one of 9.00, with the lowest vibration at 103 cm⁻¹. That relaxation, and any run in PBEsol with phonons or Berry phases, count in this record's times, but not in its values.", "The remaining notes are on the crystal's structure and ground state.", "Without a U, the gap in r²SCAN of a compound with moments on an open d shell can be several times too narrow."]}, "run_times": {"this_property": ["r²SCAN finite-difference Γ-point phonons with their ground state (16 atoms, 75 k-points, spin-polarised): 2.4 min on 16 vCPUs (Intel Xeon).", "r²SCAN single point with Berry-phase polarisation, 9 runs (16 atoms, 6×6×6 k-mesh, spin-polarised): 11 to 79 s each on 16 vCPUs, summing to 7.3 min.", "HSE06 single point (16 atoms, 25 k-points, spin-polarised): 34 s on 16 vCPUs (Intel Xeon).", "HSE06 DFPT permittivity and Born charges with their ground state (16 atoms, 25 k-points, further k-points of its own for the field's response, spin-polarised): 1.7 min on 32 vCPUs (Intel Xeon).", "PBEsol+U single point (16 atoms, 49 k-points, spin-polarised): 10 s on 4 vCPUs (Intel Xeon).", "PBEsol+U single point (16 atoms, 196 k-points, spin-polarised): 9 s on 16 vCPUs (Intel Xeon).", "PBEsol+U relaxation (16 atoms, 49 k-points, spin-polarised, 7 steps): 11 s on 16 vCPUs (Intel Xeon).", "PBEsol+U single point with band energies, 2 runs (16 atoms, 196 k-points, spin-polarised): 9 s (bands at 14 k-points) and 11 s (bands at 48 k-points) on 16 vCPUs (Intel Xeon).", "PBEsol+U DFPT Γ-point phonons, permittivity and Born charges with their ground state (16 atoms, 64 k-points, further k-points of its own for the field's response, spin-polarised): 33 s on 16 vCPUs (AMD EPYC).", "Together these used 4.0 vCPU-hours."]}}